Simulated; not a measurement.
{"formula": "Cu2ZnGeSe2S2", "space_group": "Pmn2_1", "property": "quasiparticle band gap", "method": {"name": "G₀W₀ from r²SCAN with the DFT code's correction for the incomplete basis, without phonons or spin–orbit coupling, but for the values that name the coupling", "program": "The DFT code, with the basis correction from", "known_error": "In our tests on 40 compounds of Cu, G₀W₀ from r²SCAN with the basis correction and the self-energy's diagonal alone missed 26 measured band gaps by 0.3 eV on average (by 14% in the median) and by 0.8 at worst, and was too wide in 6 and too narrow in 20. It lay from 0.19 eV below to 0.78 eV above the 14 measured optical gaps, which excitons can lower, and differed from them by 7% in the median. Spin–orbit coupling was included in those tests."}, "notes": ["For the gap with spin–orbit coupling, each band edge is moved as the coupling moves it in r²SCAN."], "caution": "The crystal's structure or ground state is in some doubt; see the notes after the results.", "structure": {"cell": {"a": 7.672, "b": 6.646, "c": 6.309}, "sites": [["Cu", "4b", 0.249, 0.1895, 0], ["Zn", "2a", 0, 0.3541, 0.485], ["Ge", "2a", 0, 0.6616, 0.9889], ["Se", "4b", 0.2479, 0.8385, 0.1195], ["S", "2a", 0, 0.3431, 0.1126], ["S", "2a", 0, 0.6768, 0.6288]], "relaxed_in": "r²SCAN", "starting_structure": "a calculated one from the Materials Project"}, "values": {"band_gap_eV": 1.46, "gap_type": "direct", "valence_top_at": "Γ", "conduction_bottom_at": "Γ", "least_direct_gap_eV": 1.46, "numerical_error_eV": 0.26, "quasiparticle_weight_at_valence_top": 0.7, "quasiparticle_weight_at_conduction_bottom": 0.76, "gap_between_the_same_states_in_r²SCAN_eV": 0.62, "gap_between_the_same_states_with_bare_exchange_eV": 9.2, "band_gap_with_spin_orbit_eV": 1.46, "least_direct_gap_with_spin_orbit_eV": 1.46}, "measured": ["Measured on Cu2ZnGeS2Se2 (alloy, I-4): band gap 1.69 eV (film, external quantum efficiency edge)."], "ground_state": {"method": "r²SCAN", "program": "dft", "energy_above_hull_meV_per_atom": 7, "band_gap_eV": 0.62, "magnetic_order": "none"}, "notes_on_the_results": {"notes": ["On 32 k-points, with the screening and the empty bands cut off at 100 eV, G₀W₀'s gap is an unconverged 1.03 eV between the final edge states. Extrapolating the mesh, from 16 and 32 points, changes that by +0.07 eV. The DFT code's own correction for the incomplete basis, taken from two further runs on that finer mesh, one without it and one with it and with the program's own choice of bands and screening cutoff, changes it by +0.36 eV. The numerical error is about ±0.26 eV, mostly from the basis. The basis's share of that error isn't measured for this crystal, but is taken as 40% of the correction, and at least 0.25 eV.", "The compact d levels of Cu and Zn converge very slowly with the basis in GW, so where they form a band edge, the gap rests on the DFT code's correction for that basis, and may be off by a few tenths of an eV. Its accuracy isn't established for Zn, where the error may be larger.", "Spin–orbit coupling changes r²SCAN's gap by under 0.02 eV.", "As is usual, this G₀W₀ takes only the self-energy's diagonal, and linearises the quasiparticle equation. The weights Z are from the runs without the basis correction.", "The DFT code gives the quasiparticle levels and their correction for the basis, and our own scripts extrapolate them in k-points and interpolate them onto a denser mesh of k-points.", "The remaining notes are on the crystal's structure and ground state.", "Learned potentials relaxed some other structures of this formula and put them higher, and DFT didn't calculate them, so one may still be lower."]}, "run_times": {"this_property": ["G₀W₀@r²SCAN quasiparticle energies with their ground state, 2 runs (16 atoms, 838 bands, 100 eV screening cutoff): 46 s (32 k-points) and 81 s (16 k-points) on 16 vCPUs.", "r²SCAN single point with band energies (16 atoms, 72 k-points, bands at 6 k-points): 46 s on 4 vCPUs (Intel Xeon).", "G₀W₀@r²SCAN quasiparticle energies without the basis correction, with their ground state (16 atoms, 32 k-points, 838 bands, 100 eV screening cutoff): 4.3 min on 4 vCPUs (Intel Xeon).", "G₀W₀@r²SCAN quasiparticle energies with the basis correction, with their ground state (16 atoms, 32 k-points, 536 bands, 100 eV screening cutoff): 3.5 min on 4 vCPUs (Intel Xeon).", "r²SCAN+SOC single point with band energies (16 atoms, 48 k-points, with a search for the band edges over many further k-points): 42 s on 16 vCPUs (Intel Xeon).", "Together these used 79 vCPU-minutes."]}}